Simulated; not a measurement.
{"film": "amorphous In–Ga–Zn oxide (In:Ga:Zn = 1:4:1)", "defect": "one added H", "method": "Plane-wave PAW DFT in VASP 6.6.1, with the potentials In_d, Ga_d_GW, Zn, O and H, at 450 eV, in a periodic amorphous cell of about 72 metal atoms, made self-consistent at the one k-point (¼, ¼, ¼). Each run begins with a rough one in PBEsol, which in a charged cell gives a BRMIX warning, as it starts from neutral atoms. Every run is a single point at a structure that r²SCAN relaxed in our DFT code, in a cell that a learned potential had quenched. A defect's structure is a minimum from a search about one site. It needn't be the lowest there, nor its charge the stable one. The cell has one defect for about 100 O, and a uniform background cancels any charge. Its O are matched to the perfect film's by the least movement, which also names any vacant site, and a distance from the defect is from the nearest of that site and its H. r²SCAN and LAK are meta-GGAs, and HSE06 is a screened hybrid. A shift is a core electron's binding energy, as XPS sees it, less its element's mean in the perfect cell. An initial-state shift has no hole, and is that of the depth of r²SCAN's 1s level, for the metals too. A shift with the hole comes from the cost in total energy of taking an electron from one atom's O 1s, In 3d, Ga 2p or Zn 2p shell and out of the cell, while the valence electrons relax, without spin, and the atoms and the other core electrons are held. That cost less the 1s level's depth is set against its mean over eight O, or two atoms of that metal, drawn at random from the perfect cell, and the difference is added to the initial-state shift. A defect's cell is aligned with the perfect one on the levels of the half of the atoms that lie furthest from the defect. The atoms described are any hydroxyl's O, the nearest metal to any H on metal and, where electrons are trapped, the nearby metal or pair of metals whose spheres gain most s electrons in r²SCAN. Beside an H, those must also match the metals that hold the electrons in our DFT code. If that leaves no O or no metal, the most changed one is added, which is that within 4 Å whose 1s level the defect moves most, up or down. In, Ga and Zn count as bonded to O within 2.65, 2.35 and 2.5 Å, and to H within 2.45, 2.2 and 2.25, and H to O within 1.3.", "film's_making": "The film is modelled by 8 cubic, periodic and stoichiometric cells of 174 atoms, with no surface and no hydrogen of their own. A learned potential cooled each from a melt, at 10 K/ps from 1,900 to 700 K, at no pressure. r²SCAN relaxed the cells to zero pressure, though a cube keeps a shear stress of about 1 GPa, and aged them: it put a vacancy (neutral, and +2) or a proton at each O, or a hydride beside each metal atom, relaxed, undid that and relaxed again, and kept any form that was over 0.04 eV lower with no O–O or metal–metal bond. A wider search can still find lower ones. A sputtered or ALD film isn't made so, and its structure may differ.", "known_errors": "An initial-state shift can have the wrong sign beside a defect: in our first 450 or so defects, r²SCAN's hole added 0.4 to 1.0 eV at a hydroxyl, and took 0.3 to 1.0 eV from a metal with trapped electrons, 0.2 ± 0.1 from a hydride's metal and 0.1 ± 0.2 from an O beside a vacancy. Beside a charged defect that was alone, with no free carriers, the shifts would be roughly 0.2 eV higher for each positive charge and lower for each negative one, which can be 100% of them, and that isn't added. The few drawn atoms leave the zero of the shifts with a hole unsure by about 0.04 eV, or 8% of a shift of 0.5 eV. In five defects' cells, a cutoff of 600 eV or four k-points moved r²SCAN's shifts by at most 0.01 eV, or 2% of their mean size. Between gases, such shifts were within about 5% of those of PySCF with all electrons, though each metal had only two or three gases. No larger cell was tried, and no second code has repeated a film.", "lab_check": "Against hydroxyls' measured O 1s shifts in eight crystalline hydroxides and oxyhydroxides, r²SCAN's were 14% (0.16 eV) off on average, mostly too small, which passes our bar of 25%. LAK's and HSE06's were 12% off. In amorphous InGaZnO₄, ZnGa₂O₄ and ZnAl₂O₄, seven separations of O 1s from a metal's line, less the same in that metal's own oxide, were 92% (0.23 eV) off in r²SCAN, which misses that bar, though the sources themselves scatter by 0.1 to 0.3 eV. The shifts of metal–metal bonds in GaSe and InSe had the right sign and were 33% too small, but are too few for a test. No shift at a vacancy or a hydride was checked.", "series": "XPS shifts: added H atoms in amorphous In–Ga–Zn oxide (In:Ga:Zn = 1:4:1)", "cell": {"name": "cell 8, site 169", "atoms_with_no_defect": "In12 Ga48 Zn12 O102", "side_Å": 12.8, "film's_density_g/cm³": 5.53}, "charge": "−1", "hydrogen_is": "H on metal", "atoms_within_4_Å_of_the_defect_or_described_below,_by_their_numbers_in_this_cell,_xyz_in_Å": "H 174: 0.00 0.00 0.00; In 10: -0.86 0.85 1.34; Ga 39: 1.22 -0.53 -1.78; O 149: 2.33 -0.11 -0.32; Ga 36: 1.98 -0.47 1.50; O 172: -1.75 -1.92 -0.02; O 171: 0.57 1.08 -2.36; O 127: 0.28 -2.09 -1.62; O 95: 0.60 -0.03 2.64; Ga 58: 0.08 -2.71 0.23; O 122: -2.42 1.27 -0.13; In 11: -1.52 1.11 -2.13; O 169: 1.60 -2.36 1.26; O 161: -0.15 2.72 1.74; Zn 67: -3.18 -0.60 0.52; Ga 12: -1.58 -2.28 -1.89; Zn 61: 2.61 1.98 -0.86; O 100: -2.39 -0.27 2.40; O 131: -2.48 -0.72 -2.29; O 154: 2.75 2.11 1.06; O 150: -0.74 3.65 -0.91; O 83: -1.01 -3.23 1.87", "about_this_form": ["A wider search in r²SCAN has since found a lower form at this site and charge.", "This form came from a search for H on metal, which usually isn't the lowest at this charge: in r²SCAN a hydroxyl beside a metal–metal bond is often lower.", "The film doesn't go back once this defect is undone, so its changes include a lasting rearrangement."], "atoms": [{"line": "O 1s of atom 131", "is": "the most changed O within 4 Å", "neighbours_(and_how_many_O_each_metal_has)": "Ga at 1.85 Å (5 O), Ga at 1.85 Å (5 O), In at 2.07 Å (5 O)", "from_the_defect_Å": 3.45, "in_the_perfect_film": "Ga at 1.81 Å (4 O), Ga at 1.87 Å (5 O), In at 2.09 Å (5 O)", "moved_from_there_Å": 0.19, "initial-state_shift_in_r²SCAN_eV": -0.28, "of_which_the_change_from_the_perfect_film_eV": -0.52, "shift_with_the_hole_eV": {"r²SCAN": -0.15, "LAK": -0.15, "HSE06": -0.13}}, {"line": "In 3d of atom 10", "is": "the nearest metal to an H on metal", "neighbours": "O at 2.04, 2.15, 2.18 and 2.18 Å; H at 1.80 Å; nearest metal Zn at 2.85 Å", "from_the_defect_Å": 1.8, "in_the_perfect_film": "O at 2.05, 2.11, 2.12, 2.16 and 2.19 Å; nearest metal Zn at 2.91 Å", "moved_from_there_Å": 0.13, "initial-state_shift_in_r²SCAN_eV": -0.32, "of_which_the_change_from_the_perfect_film_eV": 0.03, "shift_with_the_hole_eV": {"r²SCAN": -0.51, "LAK": -0.52, "HSE06": -0.52}}], "other_atoms_within_4_Å": {"columns": "the atom (and its neighbours), its distance from the defect in Å, its initial-state shift in r²SCAN, and the change in that from the perfect film, in eV", "rows": ["Ga 39 (4 O, was 5 O) 2.22 0.26 0.33", "O 149 (Ga3Zn) 2.35 0.32 0.20", "Ga 36 (4 O) 2.52 0.35 0.15", "O 172 (Ga3Zn, was InGa2) 2.60 -0.48 0.01", "O 171 (InGaZn) 2.66 0.31 0.15", "O 127 (Ga3) 2.66 0.41 0.07", "O 95 (InGa2) 2.71 -0.15 -0.07", "Ga 58 (5 O) 2.72 0.33 0.15", "O 122 (In2Zn2) 2.73 -0.20 -0.16", "In 11 (5 O) 2.84 0.14 0.01", "O 169 (InGa2Zn) 3.12 0.49 0.15", "O 161 (InGaZn) 3.23 -0.75 0.06", "Zn 67 (4 O) 3.28 -0.07 -0.43", "Ga 12 (5 O, was 4 O) 3.35 -0.23 -0.44", "Zn 61 (4 O) 3.39 0.33 0.23", "O 100 (In2Zn2) 3.40 -0.15 -0.34", "O 154 (GaZn2) 3.62 -0.30 0.33", "O 150 (InGa2) 3.84 -0.21 0.00", "O 83 (In2Ga2) 3.86 -0.40 -0.47"]}, "initial-state_shifts_in_r²SCAN_of_the_cell's_102_O": {"mean_change_from_the_perfect_film_of_the_13_within_4_Å_eV": -0.05, "greatest_eV": {"here": 0.9, "at_the_same_sites_in_the_perfect_film": 0.79}, "number_over_+0.8_eV": {"here": 1, "at_the_same_sites_in_the_perfect_film": 0}}, "rough_addition_to_the_shifts_beside_the_defect_if_it_were_alone,_with_no_background_or_free_carriers,_as_a_point_charge_in_the_film's_calculated_static_permittivity_eV": -0.22, "mean_seconds_for_one_hole_on_16_vCPUs,_with_the_last_two_starting_from_r²SCAN's_orbitals": {"the start in PBEsol": 229, "r²SCAN": 366, "LAK": 410, "HSE06": 2442}, "run_times": ["r²SCAN ground state, with core levels and field gradients, in VASP, 2 runs (174 to 175 atoms): 640 to 799 s each on 16 vCPUs (AMD EPYC, Intel Xeon).", "single points with a core hole in r²SCAN, then LAK, then HSE06, in VASP, 2 runs (175 atoms): 2,911 to 3,985 s each on 16 vCPUs (AMD EPYC, Intel Xeon).", "LAK ground state, with core levels and field gradients, in VASP (175 atoms): 795 s on 16 vCPUs (Intel Xeon).", "HSE06 ground state, with core levels and field gradients, in VASP (175 atoms): 3,088 s on 16 vCPUs (Intel Xeon)."]}